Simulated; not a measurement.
{"formula": "Zr3GeN2", "space_group": "P6_3/mmc", "property": "band gap", "method": {"name": "HSE06, without phonons or spin–orbit coupling", "program": "dft", "known_error": "In our tests HSE06 closed several narrow gaps, of up to 0.3 eV, and an optical one of 0.75 eV. A zero can also be false where the real crystal has a lower symmetry."}, "notes": ["The calculation keeps the crystal's symmetry, so it could miss a gap that needs orbitals or charges to order, or atoms to pair."], "structure": {"cell": {"a": 3.233, "c": 19.228}, "sites": [["Zr", "2a", 0, 0, 0], ["Zr", "4f", "1/3", "2/3", 0.1373], ["Ge", "2b", 0, 0, 0.25], ["N", "4f", "1/3", "2/3", 0.5678]], "relaxed_in": "r²SCAN", "starting_structure": "a calculated one from the Open Quantum Materials Database"}, "values": {"band_gap_eV": 0.0}, "ground_state": {"method": "r²SCAN", "program": "dft", "energy_above_hull_meV_per_atom": 102, "band_gap_eV": 0.0, "magnetic_order": "none"}, "run_times": {"this_property": ["HSE06 single point with band energies (12 atoms, 162 k-points, bands at 7 k-points): 2.7 min on 16 vCPUs (AMD EPYC)."]}}